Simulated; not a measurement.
{"formula": "La2Ir4SnSi3", "space_group": "P-4m2", "property": "Mössbauer parameters", "of": {"nucleus": "119Sn"}, "method": {"name": "r²SCAN", "program": "dft", "known_error": "In our tests its isomer shifts missed 27 measured ones by 0.12 mm/s on average, and its splittings were typically a quarter off, and too large for tin(II)."}, "notes": ["The parameters are for atoms at rest. Velocities are for the γ ray of 23.87 keV. The splitting has the sign of eQVzz, for the excited level's tabulated quadrupole moment Q of −132 mb (Stone, IAEA, INDC(NDS)-0833, 2021).", "The isomer shift is against CaSnO₃ or SnO₂, from the density at the nucleus by a straight line that is fitted to the measured shifts of 27 sites. How well it ranks similar crystals hasn't been tested.", "Spin–orbit coupling is left out, which can move the gradients at and beside Ir and Sn. In our tests it moved some heavy elements' by next to nothing, and Bi's in Bi₂Se₃ by over half."], "structure": {"cell": {"a": 4.25, "c": 10.271}, "sites": [["La", "2g", 0, 0.5, 0.2472], ["Ir", "1a", 0, 0, 0], ["Ir", "1b", 0.5, 0.5, 0], ["Ir", "2g", 0, 0.5, 0.6448], ["Sn", "1c", 0.5, 0.5, 0.5], ["Si", "1d", 0, 0, 0.5], ["Si", "2g", 0, 0.5, 0.8778]], "relaxed_in": "r²SCAN", "starting_structure": "a calculated one from the Alexandria database"}, "values": {"sites": {"Sn": {"isomer_shift_mm_per_s": 1.52, "quadrupole_splitting_mm_per_s": 0.97, "Vzz_1e21_V_per_m2": -11.7, "asymmetry": 0, "Vzz_axis": "along c"}}}, "ground_state": {"method": "r²SCAN", "program": "dft", "energy_above_hull_meV_per_atom": 58, "magnetic_order": "none"}, "notes_on_the_results": {"notes": ["By Löwdin's projections, Sn's valence shell holds 1.28 s and 2.70 p electrons, of which the p orbital along the axis of Vzz holds 0.99 electrons, and the two across it 0.86 each on average. These counts move charge from anions to cations, so they compare only between sites with like neighbours, and to about 0.03 electron. In our tests an imbalance of under 0.2 electron followed the gradient poorly. In a few test crystals an s electron was worth about +3.6 mm/s of shift, and a p electron −0.4."]}, "run_times": {"this_property": ["r²SCAN single point with electric field gradients (10 atoms, 2,250 k-points): 25 s on 16 vCPUs (AMD EPYC).", "r²SCAN single point with electric field gradients (10 atoms, 968 k-points): 40 s on 4 vCPUs (AMD EPYC).", "r²SCAN single point (10 atoms, 486 k-points): 33 s on 4 vCPUs (AMD EPYC).", "Together these used 12 vCPU-minutes."]}}